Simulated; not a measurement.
{"formula": "MgHf3In4", "space_group": "Pmna", "property": "orbital make-up of the electronic states", "method": {"name": "r²SCAN, with Löwdin's projections of the states", "program": "our DFT code", "known_error": "In our tests on 61 crystals, our DFT code and VASP agreed within 0.05 eV on a centre and 1 point on a share nine times in ten, but another choice of orbitals often changes a share by 10 to 60% of itself, and typically moves a centre by 0.1 eV, or by 0.3 for an early metal's d and 0.7 for a metal's p."}, "notes": ["Our DFT code projects the states on free atoms' orbitals, made orthogonal by Löwdin's method, and our own script averages over energy, so counts and shares are approximate.", "A shell's centre is the mean energy of the middle 80% of its filled states, over all its element's atoms, and its marks are the means around their 10% and 90% points. Its count includes its share of the bonds, so a formally empty shell has one too.", "Energies are from the Fermi level, and states are counted down to −17 eV. A shell may have gaps between its marks, so its centre is a mean and needn't be a level. Weight in a distant band can pull a mark far out, and the centre too.", "Densities of states are of both spins, and are converged to about 5%, except beside narrow peaks and in dips. Those at the Fermi level are averaged over about 0.1 eV, so beside a steep edge they take in its tail.", "The rest of the states lies in shells that aren't named, such as most elements' outer s, or in no orbital, as between the atoms. Most metals' empty p shells aren't projected on, so their neighbours' counts and shares take in part of that weight.", "These states are calculated without spin–orbit coupling, which would split Hf 5d and In 5p."], "values": {"filled_shells": {"Hf 5d": {"electrons_per_atom": 3.2, "centre_eV": -1.78, "lower_mark_eV": -5.3, "upper_mark_eV": -0.3}, "In 5s": {"electrons_per_atom": 1.1, "centre_eV": -6.14, "lower_mark_eV": -8.7, "upper_mark_eV": -2.5}, "In 5p": {"electrons_per_atom": 2.4, "centre_eV": -3.14, "lower_mark_eV": -7.0, "upper_mark_eV": -0.9}}, "states_at_the_fermi_level_per_eV_per_atom": 0.49, "mean_states_per_eV_per_atom_in_ranges_from_the_fermi_level": {"−1.5 to 0 eV": 0.63, "−0.3 to 0 eV": 0.63, "0 to 0.3 eV": 0.4, "0 to 1.5 eV": 0.5}, "shares_at_the_fermi_level_percent": {"Hf 5d": 74, "In 5p": 16, "In 5s": 2, "the rest": 7}, "states_at_the_fermi_level_per_eV_per_atom_of_its_element": {"Hf 5d": 0.97, "In 5s": 0.024, "In 5p": 0.16}}, "structure": {"cell": {"a": 9.11, "b": 6.134, "c": 6.146}, "sites": [["Mg", "2a", 0, 0, 0], ["Hf", "2c", 0.5, 0.5, 0], ["Hf", "4g", 0.25, 0.255, 0.25], ["In", "2b", 0.5, 0, 0], ["In", "2d", 0, 0.5, 0], ["In", "4g", 0.25, 0.7478, 0.25]], "relaxed_in": "r²SCAN", "starting_structure": "a calculated one from the Alexandria database"}, "ground_state": {"method": "r²SCAN", "program": "our DFT code", "energy_above_hull_meV_per_atom": 49, "magnetic_order": "none"}, "notes_on_the_results": {"notes": ["Within 1.5 eV of the Fermi level the density of states, per eV and atom and averaged over about 0.1 eV, is highest (0.78) at −1.20 eV. It stays above half of that from −2.33 to +0.13 eV, which reaches beyond those 1.5 eV. Within 1.5 eV of the Fermi level it is lowest (0.38) at +0.20 eV."]}, "run_times": {"this_property": ["Our DFT code, r²SCAN single point with density of states (16 atoms, 144 k-points, 968-point k-mesh for the density of states): 41 s on 16 vCPUs (AMD EPYC)."]}}